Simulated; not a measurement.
{"formula": "Ba2Mg6Au3", "space_group": "P-62m", "property": "optical response and colour of a metal", "method": {"name": "r²SCAN", "program": "dft", "known_error": "In our tests on 21 metals, its reflectance near 633 nm missed the measured one by 4 percentage points in the median, but by 19 to 28 in copper, TiN and AuAl₂, and in an earlier test by 38 in VN."}, "notes": ["The spectrum is that of independent particles, without local fields or spin–orbit coupling. The free electrons' damping isn't calculated, but taken as 0.1 eV. The transitions between bands are smeared by 0.1 eV, and their lifetimes, which would smooth peaks and dips, are left out.", "A reflectance is a flat surface's at normal incidence, and the colour is that of its mirror reflection in daylight. They and ε are means over polarisations. The film is free-standing and has that mean ε, and the sunlight is AM1.5G. The sphere is far smaller than the wavelength, and a value for a range is a mean over photon energy.", "r²SCAN puts the filled d bands of Au too high, so any transitions from them begin too low, in a true metal by some tenths of an eV.", "The lowest plasmon is taken as the first energy at which ε₁ rises through zero with an ε₂ under 2, or under 5 if that zero is sharp. The strongest peak of energy loss can lie far higher. Over 8 eV ε₁ often grazes zero, so the plasmon can be many eV wide, and another zero could have counted. Its energy hasn't been tested against measurement."], "values": {"unscreened_plasma_energy_of_free_electrons_eV": 3.88, "least_unscreened_plasma_energy_over_polarisations_eV": 3.49, "polarisation_of_plasmon_and_onset": "along c", "lowest_plasmon_eV": 8.91, "interband_onset_eV": null, "reflectance_percent": {"450 nm": 72, "550 nm": 71, "633 nm": 77, "650 nm": 77}, "permittivity_at_633_nm": {"ε1": -14, "ε2": 9.2}, "interband_ε2": {"0.5 eV": 98, "0.75 eV": 60, "1 eV": 39, "1.25 eV": 33, "1.5 eV": 19, "2 eV": 8.7, "3 eV": 3.2, "5 eV": 3.8}, "plasmonic_quality_−ε1/ε2_at_633_nm": 1.5, "colour_CIELAB": {"L*": 88, "a*": 1, "b*": 1, "C*": 2}, "sunlight_absorbed_by_an_opaque_piece_percent": 25, "daylight_through_a_10_nm_film_percent": 38, "width_of_hyperbolic_range_eV": 0.0, "absorption_of_a_small_sphere_in_water_um2_per_um3": {"400 to 700 nm": 32, "700 to 1350 nm": 3.4}, "mean_interband_ε2_from_800_to_2500_nm": 45}, "structure": {"cell": {"a": 8.658, "c": 4.515}, "sites": [["Ba", "2c", "1/3", "2/3", 0], ["Mg", "3f", 0.2018, 0, 0], ["Mg", "3g", 0.7098, 0, 0.5], ["Au", "3g", 0.3772, 0, 0.5]], "relaxed_in": "r²SCAN", "starting_structure": "a calculated one from the Alexandria database"}, "ground_state": {"method": "r²SCAN", "program": "dft", "energy_above_hull_meV_per_atom": 94, "magnetic_order": "none"}, "notes_on_the_results": {"notes": ["The free electrons' plasma energy is 3.88 eV (3.5 across c and 4.6 along c). The plasmon is given for light polarised along c, where the crystal conducts best. That polarisation's ε₁ first rises through zero at 4.69 eV, but with an ε₂ of 2.7 that is too damped to count as a plasmon. With such a loss a zero counts only if its width is under a fifth of its energy, and this one's width is 2.78 eV. The lowest zero that is sharp, or has little loss, is the plasmon at 8.91 eV. By axis, the lowest plasmons are: 7.75 eV across c and none under 8 eV (a zero at 4.69 eV is too damped) along c.", "Up to 8 eV, the mean ε₂ of the transitions between bands has local peaks of 4.1 at 3.4 eV and 3.8 at 5.0 eV. For light polarised along c, the ε₂ of the transitions between bands is already over 1 at 0.3 eV, the lowest energy that is looked at, so no onset is given. A clear window, in which it stays under 1 just above the plasmon, is looked for only where the plasmon lies under 5 eV.", "At 633 nm, depending on the polarisation, it reflects 75% across c and 81% along c, a contrast of 6 points.", "Between 0.5 and 5 eV, a small sphere of it in water absorbs with its most prominent peak at 4.15 eV, where its cross-section for each volume is 137 μm² per μm³ and ε is −2.6 + 2.8i for the polarisation that absorbs most. The sphere's plasmon needs ε₁ near −3.5 and a small ε₂.", "From 4.70 eV to 4.94 eV, ε₁ is negative for one polarisation and positive for another, and that is the widest of several such stretches. But to count as hyperbolic it has to be larger in size than ε₂ in both, and no such range is 0.05 eV wide. Within that stretch it comes nearest at 4.84 eV, where ε is −0.92 + 3.6i across c and 0.22 + 3.2i along c."]}, "run_times": {"this_property": ["r²SCAN single point with independent-particle optics (11 atoms, 250 k-points, 162 bands, k·p interpolation between the k-points): 4.5 min on 4 vCPUs (Intel Xeon)."]}}